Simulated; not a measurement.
{"formula": "Sr2Rh", "space_group": "Fm-3m", "property": "phonon spectrum", "method": {"name": "harmonic phonons by finite displacements in r²SCAN", "program": "Our DFT code for the forces and phonopy 4.13 for the interpolation, with our own scripts for the force constants and sums", "known_error": "In our tests of r²SCAN, 11 of 136 crystals with a measured structure had an imaginary mode, and in 7 crystals whose lowest mode was at 20i to 73i cm⁻¹, VASP's lay within 9 cm⁻¹ of it."}, "notes": ["The force constants are from frozen waves at 8 distinct wavevectors, on a superlattice that is at least 20 Å across. The softest waves were calculated again with more k-points.", "The electrons are smeared by 0.15 eV, which weakens any anomaly that comes from the Fermi surface.", "The zone's boundary is listed only where a wave doubles the cell.", "In a metal an imaginary mode can depend on the functional: in our test on a compound without moments, one of about 70i cm⁻¹ in r²SCAN was a real 75 in PBEsol.", "The k-points can move a metal's low modes far: in our tests a denser mesh raised one by half in one metal, and made a large imaginary one real in another.", "The dispersion's lines are in the reciprocal axes of the conventional cell, and run from Γ up to the wave that doubles the primitive cell. A point with * is interpolated, which is least sure for the lowest branches, and can make a real mode imaginary.", "A negative frequency is an imaginary one.", "The remaining notes are on the crystal's structure and ground state.", "A real form can lie above another if it is made at high pressure or temperature. DFT can also misrank two forms, as r²SCAN puts rutile above anatase, and hcp Co above bcc."], "caution": "Some of these results are doubtful; see the notes after them.", "values": {"has_imaginary_modes": true, "most_imaginary_frequency_cm-1": -32, "most_imaginary_at": "X", "highest_frequency_cm-1": 149, "optical_frequencies_at_gamma_cm-1": [100, 100, 100, 123, 123, 123], "frequencies_at_zone_boundary_cm-1": {"X": [-32, 41, 41, 77, 77, 98, 127, 127, 142], "L": [62, 62, 85, 99, 101, 101, 102, 102, 107]}, "dispersion_cm-1": {"(ζ, 0, 0)": {"ζ = 0": [0, 0, 0, 100, 100, 100, 123, 123, 123], "ζ = 1/4*": [12, 12, 46, 97, 97, 103, 114, 124, 124], "ζ = 1/2": [23, 23, 76, 85, 90, 90, 117, 125, 125], "ζ = 3/4*": [33, 33, 38, 82, 82, 92, 127, 127, 135], "ζ = 1": [-32, 41, 41, 77, 77, 98, 127, 127, 142]}, "(ζ, ζ, 0)": {"ζ = 0": [0, 0, 0, 100, 100, 100, 123, 123, 123], "ζ = 1/4*": [15, 42, 50, 95, 100, 100, 114, 114, 125], "ζ = 1/2": [21, 65, 82, 87, 90, 92, 105, 108, 137], "ζ = 3/4*": [-18, 56, 60, 74, 83, 95, 118, 121, 144], "ζ = 1": [-32, 41, 41, 77, 77, 98, 127, 127, 142]}, "(ζ, ζ, ζ)": {"ζ = 0": [0, 0, 0, 100, 100, 100, 123, 123, 123], "ζ = 1/8*": [23, 23, 28, 99, 99, 99, 121, 121, 121], "ζ = 1/4": [42, 42, 54, 98, 98, 99, 116, 116, 116], "ζ = 3/8*": [56, 56, 75, 98, 98, 99, 109, 109, 110], "ζ = 1/2": [62, 62, 85, 99, 101, 101, 102, 102, 107]}}, "density_of_states": {"bin_width_cm-1": 10, "percent_of_modes": [0, 1, 4, 5, 5, 5, 6, 7, 14, 17, 8, 9, 11, 4, 3], "percent_imaginary": 1.0}, "mean_frequency_cm-1": null, "zero_point_energy_meV_per_atom": null, "vibrational_entropy_J_per_K_mol_atoms": null, "isochoric_heat_capacity_J_per_K_mol_atoms": null}, "structure": {"cell": {"a": 7.287}, "sites": [["Sr", "8c", 0.25, 0.25, 0.25], ["Rh", "4a", 0, 0, 0]], "relaxed_in": "r²SCAN", "starting_structure": "a calculated one from the Materials Project"}, "ground_state": {"method": "r²SCAN", "program": "our DFT code", "energy_above_hull_meV_per_atom": 94, "magnetic_order": "none"}, "notes_on_the_results": {"notes": ["There are imaginary modes at 1 of the 8 wavevectors that were calculated. The lowest calculated mode is 32i cm⁻¹ at X. It has 100% of its kinetic energy on Sr, and moves the atoms mostly along the wavevector. Sr moves furthest. So the crystal, as calculated, would distort at 0 K, unless zero-point motion prevents it. Heat can make such a structure stable, which harmonic phonons can't show.", "The sums over the modes don't count as values, since they need every mode to be real. With every imaginary mode, which is 1.0% of all, taken as a real one of the same size, the sums over the zone give a mean frequency of 86 cm⁻¹, a zero-point energy of 16.1 meV per atom, and at 298 K an entropy of 49.5 and a heat capacity of 24.5 J/(K·mol of atoms).", "The remaining notes are on the crystal's structure and ground state.", "Another structure of this formula, one from Alexandria in space group Pnma, lies 29 meV per atom below the crystal."]}, "run_times": {"this_property": ["Our DFT code, r²SCAN single point, 2 runs (3 atoms): 13 s (12×12×12 k-mesh) and 14 s (16×16×16 k-mesh) on 4 vCPUs (Intel Xeon).", "Our DFT code, r²SCAN single point, 15 runs: from 21 s (3 atoms, 12×12×12 k-mesh) to 3.3 min (6 atoms, 2,048 k-points) on 16 vCPUs, summing to 23 min.", "phonopy, phonon spectrum and thermal properties from given force constants (3 atoms): 2 s on 4 vCPUs (AMD EPYC).", "phonopy, phonon density of states from given force constants (3 atoms): 3 s on 4 vCPUs (AMD EPYC).", "phonopy, phonon dispersion from given force constants (3 atoms): 2 s on 4 vCPUs (AMD EPYC).", "Together these used 6.1 vCPU-hours."]}}